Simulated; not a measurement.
{"material": "amorphous B₀.₆Hf₀.₄O₁.₀₃N₀.₄₄ on 4H-SiC", "family": "amorphous insulators on GaN and silicon carbide", "design": {"channel": "4H-SiC", "host": "B", "guest": "Hf", "share": 0.4, "nitrogen": 0.3}, "what": "one periodic stack of amorphous B₀.₆Hf₀.₄O₁.₀₃N₀.₄₄ and 4H-SiC(0001), with two interfaces", "formula": "Hf18B27C120H24N23O54Si120", "method": "Quenched from the melt with the learned potential PET-MAD, and partly relaxed in r²SCAN with the channel's inner planes held. The barriers use this stack's line-up, HSE06 edges for the channel, and dielectric-dependent PBE0 edges for the vibrating glass. The channel is two mirrored halves, whose backs are capped with hydrogen and face each other across a gap.", "check_against_measurements": {"summary": "Barriers for holes were compared with 18 photoemission values from three groups, mostly of simple oxides on GaN. A change of insulator within one group's values was 0.63 eV off, against 1.03 eV for predicting no change, but among the metal oxides alone it was hardly better than predicting no change. Barriers for electrons failed the same check (1.6 eV off, no better than no change), and oxynitrides, the interface's own dipole and the other properties are unchecked.", "properties": {"barrier for holes": {"bar": "missed, with an error in a change of 0.63 eV, where 0.5 was allowed and predicting no change gives 1.03", "least_change_taken_as_resolved": "0.65 eV"}}, "failed": {"barrier for electrons": "an error in a change of 1.63 eV, against a bar of 0.50 and 1.60 for predicting no change"}}, "known_limit": "Against 12 measured cases on GaN and SiC, ten of this method's conduction edges were within about 0.8 eV, as often high as low. MgO's was about 3 eV too low, and that of an oxide of Al and Ti 1.5 eV too high. So a change in the barrier for electrons between insulators was no better than predicting none.", "caveats": ["By our own rule, a cell is partly crystallised if its cations' strongest Bragg peak is over half a perfect crystal's. Glassy ones have 0.15 to 0.4 of it, and some lie between.", "The hybrid's gaps of these glasses can miss those of real films by about 2 eV either way. Silica's is 9.9 eV against a measured 8.9 (Afanas'ev and Stesmans, 2000), and MgO's barriers on GaN are 2.3 eV for holes and 0.1 for electrons, against a measured 1.2 and 2.8 (Supardan and colleagues, 2019)."], "quench_ps": 14.1, "partly_crystallised": false, "strongest_bragg_peak_of_the_cations": 0.167, "barriers_ev": {"electrons": 1.006, "holes": 1.543}, "r2scan_gap_at_one_k_point_ev": 2.729, "largest_force_left_ev_angstrom": 0.091, "structure_from_learned_potential": {"lattice_angstrom": [[9.228, 5.328, 0.0], [-9.228, 5.328, 0.0], [0.0, 0.0, 44.722]], "sites_fractional": [["Si", 0.0048, 0.5054, 0.6134], ["Si", 0.1703, 0.8384, 0.6123], ["Si", 0.0018, 0.9994, 0.6121], ["Si", 0.1742, 0.3354, 0.6133], ["Si", 0.3348, 0.6694, 0.611], ["Si", 0.3354, 0.1714, 0.6135], ["Si", 0.4987, 0.4964, 0.6118], ["Si", 0.6577, 0.8268, 0.6145], ["Si", 0.4999, 0.001, 0.6121], ["Si", 0.6683, 0.3301, 0.6117], ["Si", 0.8362, 0.6745, 0.6123], ["Si", 0.8317, 0.168, 0.6125], ["C", 0.1682, 0.6698, 0.5988], ["C", 0.335, 0.0045, 0.5985], ["C", 0.1668, 0.1667, 0.5988], ["C", 0.3353, 0.5019, 0.5978], ["C", 0.5006, 0.8353, 0.5981], ["C", 0.5029, 0.3331, 0.5984], ["C", 0.6661, 0.6657, 0.5992], ["C", 0.8304, 0.9975, 0.601], ["C", 0.6672, 0.1656, 0.5974], ["C", 0.8353, 0.5037, 0.6002], ["C", 0.0021, 0.8346, 0.5979], ["C", 0.0038, 0.3356, 0.6004], ["Si", 0.1668, 0.6672, 0.5564], ["Si", 0.3336, 0.0012, 0.5565], ["Si", 0.1667, 0.1665, 0.5566], ["Si", 0.3335, 0.5002, 0.5561], ["Si", 0.5005, 0.8339, 0.5562], ["Si", 0.5004, 0.3328, 0.5563], ["Si", 0.6663, 0.6664, 0.5566], ["Si", 0.8322, 0.9993, 0.5572], ["Si", 0.6663, 0.1661, 0.5559], ["Si", 0.8337, 0.501, 0.5568], ["Si", 0.0005, 0.8335, 0.556], ["Si", 0.0011, 0.334, 0.5571], ["C", 0.1667, 0.5, 0.5425], ["C", 0.3333, 0.8333, 0.5425], ["C", 0.1667, 1.0, 0.5425], ["C", 0.3333, 0.3333, 0.5425], ["C", 0.5, 0.6667, 0.5425], ["C", 0.5, 0.1667, 0.5425], ["C", 0.6667, 0.5, 0.5425], ["C", 0.8333, 0.8333, 0.5425], ["C", 0.6667, 1.0, 0.5425], ["C", 0.8333, 0.3333, 0.5425], ["C", 0.0, 0.6667, 0.5425], ["C", 0.0, 0.1667, 0.5425], ["Si", 0.1667, 0.5, 0.5002], ["Si", 0.3333, 0.8333, 0.5002], ["Si", 0.1667, 1.0, 0.5002], ["Si", 0.3333, 0.3333, 0.5002], ["Si", 0.5, 0.6667, 0.5002], ["Si", 0.5, 0.1667, 0.5002], ["Si", 0.6667, 0.5, 0.5002], ["Si", 0.8333, 0.8333, 0.5002], ["Si", 0.6667, 1.0, 0.5002], ["Si", 0.8333, 0.3333, 0.5002], ["Si", 0.0, 0.6667, 0.5002], ["Si", 0.0, 0.1667, 0.5002], ["C", 0.1667, 0.6667, 0.4861], ["C", 0.3333, 0.0, 0.4861], ["C", 0.1667, 0.1667, 0.4861], ["C", 0.3333, 0.5, 0.4861], ["C", 0.5, 0.8333, 0.4861], ["C", 0.5, 0.3333, 0.4861], ["C", 0.6667, 0.6667, 0.4861], ["C", 0.8333, 0.0, 0.4861], ["C", 0.6667, 0.1667, 0.4861], ["C", 0.8333, 0.5, 0.4861], ["C", 0.0, 0.8333, 0.4861], ["C", 0.0, 0.3333, 0.4861], ["Si", 0.1667, 0.6667, 0.4439], ["Si", 0.3333, 0.0, 0.4439], ["Si", 0.1667, 0.1667, 0.4439], ["Si", 0.3333, 0.5, 0.4439], ["Si", 0.5, 0.8333, 0.4439], ["Si", 0.5, 0.3333, 0.4439], ["Si", 0.6667, 0.6667, 0.4439], ["Si", 0.8333, 0.0, 0.4439], ["Si", 0.6667, 0.1667, 0.4439], ["Si", 0.8333, 0.5, 0.4439], ["Si", 0.0, 0.8333, 0.4439], ["Si", 0.0, 0.3333, 0.4439], ["C", 1.0, 0.5, 0.4299], ["C", 0.1667, 0.8333, 0.4299], ["C", 0.0, 0.0, 0.4299], ["C", 0.1667, 0.3333, 0.4299], ["C", 0.3333, 0.6667, 0.4299], ["C", 0.3333, 0.1667, 0.4299], ["C", 0.5, 0.5, 0.4299], ["C", 0.6667, 0.8333, 0.4299], ["C", 0.5, 1.0, 0.4299], ["C", 0.6667, 0.3333, 0.4299], ["C", 0.8333, 0.6667, 0.4299], ["C", 0.8333, 0.1667, 0.4299], ["Si", 1.0, 0.5, 0.3876], ["Si", 0.1667, 0.8333, 0.3876], ["Si", 0.0, 0.0, 0.3876], ["Si", 0.1667, 0.3333, 0.3876], ["Si", 0.3333, 0.6667, 0.3876], ["Si", 0.3333, 0.1667, 0.3876], ["Si", 0.5, 0.5, 0.3876], ["Si", 0.6667, 0.8333, 0.3876], ["Si", 0.5, 1.0, 0.3876], ["Si", 0.6667, 0.3333, 0.3876], ["Si", 0.8333, 0.6667, 0.3876], ["Si", 0.8333, 0.1667, 0.3876], ["C", 0.1667, 0.6667, 0.3735], ["C", 0.3333, 0.0, 0.3735], ["C", 0.1667, 0.1667, 0.3735], ["C", 0.3333, 0.5, 0.3735], ["C", 0.5, 0.8333, 0.3735], ["C", 0.5, 0.3333, 0.3735], ["C", 0.6667, 0.6667, 0.3735], ["C", 0.8333, 0.0, 0.3735], ["C", 0.6667, 0.1667, 0.3735], ["C", 0.8333, 0.5, 0.3735], ["C", 0.0, 0.8333, 0.3735], ["C", 0.0, 0.3333, 0.3735], ["H", 0.1667, 0.6667, 0.3495], ["H", 0.3333, 0.0, 0.3495], ["H", 0.1667, 0.1667, 0.3495], ["H", 0.3333, 0.5, 0.3495], ["H", 0.5, 0.8333, 0.3495], ["H", 0.5, 0.3333, 0.3495], ["H", 0.6667, 0.6667, 0.3495], ["H", 0.8333, 0.0, 0.3495], ["H", 0.6667, 0.1667, 0.3495], ["H", 0.8333, 0.5, 0.3495], ["H", 0.0, 0.8333, 0.3495], ["H", 0.0, 0.3333, 0.3495], ["Si", 0.9962, 0.5017, 0.999], ["Si", 0.1649, 0.835, 0.0011], ["Si", 0.9974, 0.0021, 0.0032], ["Si", 0.164, 0.3341, 0.999], ["Si", 0.3317, 0.669, 0.999], ["Si", 0.3324, 0.1716, 0.9989], ["Si", 0.501, 0.5053, 0.9994], ["Si", 0.6647, 0.8369, 0.0002], ["Si", 0.4954, 0.0049, 0.9998], ["Si", 0.6645, 0.3355, 0.9988], ["Si", 0.8335, 0.6764, 0.0001], ["Si", 0.8331, 0.1684, 0.0007], ["C", 0.1644, 0.667, 0.0138], ["C", 0.3303, 0.0038, 0.0142], ["C", 0.1654, 0.1698, 0.0138], ["C", 0.3314, 0.5015, 0.0131], ["C", 0.4972, 0.8373, 0.0134], ["C", 0.4999, 0.3368, 0.0131], ["C", 0.6658, 0.6707, 0.0144], ["C", 0.8309, 0.0019, 0.0148], ["C", 0.6651, 0.1695, 0.0134], ["C", 0.8304, 0.504, 0.0126], ["C", 0.0006, 0.837, 0.0154], ["C", 0.9993, 0.3367, 0.0138], ["Si", 0.1664, 0.6663, 0.0561], ["Si", 0.3328, 0.0007, 0.0563], ["Si", 0.167, 0.1677, 0.0563], ["Si", 0.3329, 0.5003, 0.0558], ["Si", 0.4992, 0.8339, 0.056], ["Si", 0.5003, 0.3341, 0.0558], ["Si", 0.6664, 0.6671, 0.0563], ["Si", 0.8325, 0.0001, 0.0568], ["Si", 0.6662, 0.1672, 0.0561], ["Si", 0.8325, 0.5005, 0.0557], ["Si", 0.0002, 0.8337, 0.0571], ["Si", 0.0004, 0.3344, 0.0561], ["C", 0.1667, 0.5, 0.0703], ["C", 0.3333, 0.8333, 0.0703], ["C", 0.1667, 1.0, 0.0703], ["C", 0.3333, 0.3333, 0.0703], ["C", 0.5, 0.6667, 0.0703], ["C", 0.5, 0.1667, 0.0703], ["C", 0.6667, 0.5, 0.0703], ["C", 0.8333, 0.8333, 0.0703], ["C", 0.6667, 1.0, 0.0703], ["C", 0.8333, 0.3333, 0.0703], ["C", 0.0, 0.6667, 0.0703], ["C", 0.0, 0.1667, 0.0703], ["Si", 0.1667, 0.5, 0.1126], ["Si", 0.3333, 0.8333, 0.1126], ["Si", 0.1667, 1.0, 0.1126], ["Si", 0.3333, 0.3333, 0.1126], ["Si", 0.5, 0.6667, 0.1126], ["Si", 0.5, 0.1667, 0.1126], ["Si", 0.6667, 0.5, 0.1126], ["Si", 0.8333, 0.8333, 0.1126], ["Si", 0.6667, 1.0, 0.1126], ["Si", 0.8333, 0.3333, 0.1126], ["Si", 0.0, 0.6667, 0.1126], ["Si", 0.0, 0.1667, 0.1126], ["C", 0.1667, 0.6667, 0.1267], ["C", 0.3333, 0.0, 0.1267], ["C", 0.1667, 0.1667, 0.1267], ["C", 0.3333, 0.5, 0.1267], ["C", 0.5, 0.8333, 0.1267], ["C", 0.5, 0.3333, 0.1267], ["C", 0.6667, 0.6667, 0.1267], ["C", 0.8333, 0.0, 0.1267], ["C", 0.6667, 0.1667, 0.1267], ["C", 0.8333, 0.5, 0.1267], ["C", 0.0, 0.8333, 0.1267], ["C", 0.0, 0.3333, 0.1267], ["Si", 0.1667, 0.6667, 0.1689], ["Si", 0.3333, 0.0, 0.1689], ["Si", 0.1667, 0.1667, 0.1689], ["Si", 0.3333, 0.5, 0.1689], ["Si", 0.5, 0.8333, 0.1689], ["Si", 0.5, 0.3333, 0.1689], ["Si", 0.6667, 0.6667, 0.1689], ["Si", 0.8333, 0.0, 0.1689], ["Si", 0.6667, 0.1667, 0.1689], ["Si", 0.8333, 0.5, 0.1689], ["Si", 0.0, 0.8333, 0.1689], ["Si", 0.0, 0.3333, 0.1689], ["C", 1.0, 0.5, 0.1829], ["C", 0.1667, 0.8333, 0.1829], ["C", 0.0, 0.0, 0.1829], ["C", 0.1667, 0.3333, 0.1829], ["C", 0.3333, 0.6667, 0.1829], ["C", 0.3333, 0.1667, 0.1829], ["C", 0.5, 0.5, 0.1829], ["C", 0.6667, 0.8333, 0.1829], ["C", 0.5, 1.0, 0.1829], ["C", 0.6667, 0.3333, 0.1829], ["C", 0.8333, 0.6667, 0.1829], ["C", 0.8333, 0.1667, 0.1829], ["Si", 1.0, 0.5, 0.2252], ["Si", 0.1667, 0.8333, 0.2252], ["Si", 0.0, 0.0, 0.2252], ["Si", 0.1667, 0.3333, 0.2252], ["Si", 0.3333, 0.6667, 0.2252], ["Si", 0.3333, 0.1667, 0.2252], ["Si", 0.5, 0.5, 0.2252], ["Si", 0.6667, 0.8333, 0.2252], ["Si", 0.5, 1.0, 0.2252], ["Si", 0.6667, 0.3333, 0.2252], ["Si", 0.8333, 0.6667, 0.2252], ["Si", 0.8333, 0.1667, 0.2252], ["C", 0.1667, 0.6667, 0.2393], ["C", 0.3333, 0.0, 0.2393], ["C", 0.1667, 0.1667, 0.2393], ["C", 0.3333, 0.5, 0.2393], ["C", 0.5, 0.8333, 0.2393], ["C", 0.5, 0.3333, 0.2393], ["C", 0.6667, 0.6667, 0.2393], ["C", 0.8333, 0.0, 0.2393], ["C", 0.6667, 0.1667, 0.2393], ["C", 0.8333, 0.5, 0.2393], ["C", 0.0, 0.8333, 0.2393], ["C", 0.0, 0.3333, 0.2393], ["H", 0.1667, 0.6667, 0.2632], ["H", 0.3333, 0.0, 0.2632], ["H", 0.1667, 0.1667, 0.2632], ["H", 0.3333, 0.5, 0.2632], ["H", 0.5, 0.8333, 0.2632], ["H", 0.5, 0.3333, 0.2632], ["H", 0.6667, 0.6667, 0.2632], ["H", 0.8333, 0.0, 0.2632], ["H", 0.6667, 0.1667, 0.2632], ["H", 0.8333, 0.5, 0.2632], ["H", 0.0, 0.8333, 0.2632], ["H", 0.0, 0.3333, 0.2632], ["O", 0.3326, 0.5015, 0.9128], ["O", 0.4303, 0.6266, 0.7957], ["O", 0.5737, 0.8737, 0.8076], ["Hf", 0.1517, 0.3949, 0.7563], ["B", 0.1349, 0.8783, 0.8437], ["Hf", 0.1696, 0.1109, 0.933], ["N", 0.5586, 0.4938, 0.7911], ["N", 0.1436, 0.2016, 0.733], ["B", 0.8019, 0.5016, 0.7654], ["O", 0.1782, 0.8558, 0.6487], ["N", 0.033, 0.7273, 0.8415], ["O", 0.3, 0.0284, 0.9116], ["B", 0.2833, 0.2602, 0.7215], ["B", 0.3226, 0.3983, 0.8926], ["N", 0.2916, 0.9158, 0.8508], ["N", 0.3326, 0.673, 0.9599], ["N", 0.4174, 0.2736, 0.7329], ["B", 0.8767, 0.2557, 0.7863], ["Hf", 0.6561, 0.5052, 0.8846], ["N", 0.3349, 0.1806, 0.9608], ["O", 0.1497, 0.5635, 0.774], ["O", 0.5048, 0.8571, 0.9124], ["O", 0.255, 0.9499, 0.7112], ["N", 0.8592, 0.716, 0.9624], ["B", 0.34, 0.336, 0.6599], ["O", 0.2121, 0.3387, 0.649], ["O", 0.8143, 0.5057, 0.9083], ["B", 0.0242, 0.6295, 0.7279], ["B", 0.6003, 0.9925, 0.9], ["B", 0.4296, 0.5024, 0.7904], ["O", 0.4786, 0.4701, 0.6483], ["O", 0.9975, 0.9795, 0.649], ["O", 0.8886, 0.52, 0.7396], ["Hf", 0.4966, 0.1907, 0.9302], ["N", 0.9873, 0.4975, 0.9599], ["O", 0.8388, 0.1701, 0.9644], ["B", 0.9297, 0.8553, 0.6648], ["B", 0.5747, 0.0413, 0.7238], ["B", 0.5699, 0.2793, 0.8509], ["N", 0.993, 0.3549, 0.9054], ["O", 0.662, 0.3226, 0.9608], ["O", 0.8447, 0.2352, 0.8609], ["B", 0.698, 0.6193, 0.7913], ["Hf", 0.9751, 0.6554, 0.9334], ["B", 0.5594, 0.7317, 0.8117], ["N", 0.128, 0.7459, 0.7463], ["N", 0.6414, 0.1286, 0.914], ["N", 0.3406, 0.1938, 0.6525], ["O", 0.6452, 0.6602, 0.905], ["Hf", 0.8929, 0.53, 0.8247], ["N", 0.6287, 0.4736, 0.7016], ["N", 0.6169, 0.7827, 0.6523], ["O", 0.567, 0.6813, 0.841], ["Hf", 0.4608, 0.2793, 0.7799], ["Hf", 0.5286, 0.6802, 0.9363], ["O", 0.7, 0.7526, 0.7951], ["O", 0.4528, 0.6367, 0.6903], ["B", 0.7035, 0.1365, 0.8603], ["O", 0.8226, 0.1879, 0.649], ["N", 0.5253, 0.2862, 0.8861], ["O", 0.335, 0.6372, 0.8559], ["O", 0.0461, 0.6159, 0.6985], ["Hf", 0.3036, 0.1229, 0.8682], ["Hf", 0.1865, 0.6901, 0.8652], ["O", 0.6769, 0.3647, 0.7617], ["B", 0.1772, 0.8948, 0.7363], ["Hf", 0.6983, 0.3418, 0.7164], ["Hf", 0.3378, 0.0165, 0.6712], ["B", 0.8436, 0.8674, 0.722], ["O", 0.1334, 0.9779, 0.7524], ["O", 0.4404, 0.2422, 0.8333], ["O", 0.645, 0.9951, 0.8707], ["O", 0.7009, 0.7754, 0.7278], ["O", 0.6956, 0.4323, 0.8446], ["O", 0.5549, 0.1235, 0.705], ["Hf", 0.1561, 0.484, 0.9351], ["Hf", 0.6775, 0.6772, 0.6855], ["O", 0.4193, 0.4702, 0.868], ["Hf", 0.7275, 0.942, 0.7726], ["O", 0.1633, 0.8254, 0.964], ["O", 0.8197, 0.1179, 0.797], ["O", 0.0032, 0.8797, 0.923], ["O", 0.1553, 0.3243, 0.9618], ["B", 0.974, 0.5002, 0.6792], ["N", 0.3493, 0.3723, 0.6955], ["N", 0.8265, 0.6075, 0.7868], ["O", 0.9902, 0.9932, 0.9652], ["O", 0.6619, 0.8354, 0.9638], ["O", 0.6056, 0.1642, 0.8449], ["O", 0.6879, 0.3164, 0.6482], ["O", 0.2783, 0.8044, 0.7918], ["O", 0.5095, 0.5228, 0.9632], ["B", 0.4839, 0.3852, 0.71], ["O", 0.8454, 0.7137, 0.65], ["O", 0.8763, 0.3664, 0.8009], ["N", 0.611, 0.9782, 0.7434], ["O", 0.4749, 0.0106, 0.9631], ["O", 0.3449, 0.6749, 0.6479], ["B", 0.1881, 0.7063, 0.7715], ["O", 0.4672, 0.102, 0.7859], ["Hf", 0.3278, 0.8381, 0.937], ["B", 0.7856, 0.2822, 0.6611], ["B", 0.3377, 0.5051, 0.7009], ["Hf", 0.4357, 0.9551, 0.8149], ["O", 0.0148, 0.4788, 0.857], ["B", 0.4697, 0.7061, 0.6618], ["Hf", 0.8214, 0.292, 0.9346], ["O", 0.9155, 0.9756, 0.744], ["O", 0.1169, 0.9965, 0.8459], ["O", 0.9422, 0.2786, 0.7586], ["O", 0.016, 0.5222, 0.6498], ["O", 0.4901, 0.9996, 0.6485], ["O", 0.2378, 0.5027, 0.7187], ["B", 0.4386, 0.6008, 0.8554], ["B", 0.0727, 0.0581, 0.7433], ["N", 0.8952, 0.8391, 0.6952], ["B", 0.9541, 0.3552, 0.875], ["B", 0.936, 0.8576, 0.9503], ["N", 0.163, 0.6852, 0.9101], ["N", 0.2397, 0.2451, 0.8961], ["O", 0.3037, 0.3725, 0.7824], ["N", 0.8553, 0.3627, 0.6883]]}, "structure_after_r2scan": {"lattice_angstrom": [[9.228, 5.328, 0.0], [-9.228, 5.328, 0.0], [0.0, 0.0, 44.722]], "sites_fractional": [["Si", 0.0048, 0.5037, 0.6136], ["Si", 0.1701, 0.8368, 0.6125], ["Si", 0.0008, 0.9973, 0.6125], ["Si", 0.1747, 0.3338, 0.6137], ["Si", 0.3351, 0.6675, 0.6115], ["Si", 0.3355, 0.1693, 0.6138], ["Si", 0.4996, 0.4953, 0.6122], ["Si", 0.6579, 0.8253, 0.6148], ["Si", 0.5, 0.9992, 0.6121], ["Si", 0.6685, 0.3286, 0.6118], ["Si", 0.836, 0.6718, 0.6119], ["Si", 0.8321, 0.1666, 0.6124], ["C", 0.1685, 0.6683, 0.599], ["C", 0.335, 0.0028, 0.5985], ["C", 0.1663, 0.1647, 0.599], ["C", 0.3356, 0.5008, 0.5981], ["C", 0.5004, 0.8336, 0.5982], ["C", 0.5029, 0.3318, 0.5985], ["C", 0.6665, 0.6645, 0.5992], ["C", 0.8306, 0.9965, 0.6011], ["C", 0.6672, 0.1642, 0.5974], ["C", 0.8353, 0.5018, 0.6], ["C", 0.0021, 0.8332, 0.5979], ["C", 0.0043, 0.3343, 0.6005], ["Si", 0.167, 0.667, 0.5566], ["Si", 0.3336, 0.0011, 0.5565], ["Si", 0.1665, 0.166, 0.5568], ["Si", 0.3336, 0.5001, 0.5563], ["Si", 0.5005, 0.8336, 0.5564], ["Si", 0.5004, 0.3325, 0.5564], ["Si", 0.6662, 0.6661, 0.5566], ["Si", 0.832, 0.9989, 0.5573], ["Si", 0.6661, 0.1657, 0.556], ["Si", 0.8337, 0.5006, 0.5568], ["Si", 0.0007, 0.8333, 0.5561], ["Si", 0.0014, 0.3337, 0.5572], ["C", 0.1667, 0.5, 0.5425], ["C", 0.3333, 0.8333, 0.5425], ["C", 0.1667, 1.0, 0.5425], ["C", 0.3333, 0.3333, 0.5425], ["C", 0.5, 0.6667, 0.5425], ["C", 0.5, 0.1667, 0.5425], ["C", 0.6667, 0.5, 0.5425], ["C", 0.8333, 0.8333, 0.5425], ["C", 0.6667, 1.0, 0.5425], ["C", 0.8333, 0.3333, 0.5425], ["C", 0.0, 0.6667, 0.5425], ["C", 0.0, 0.1667, 0.5425], ["Si", 0.1667, 0.5, 0.5002], ["Si", 0.3333, 0.8333, 0.5002], ["Si", 0.1667, 1.0, 0.5002], ["Si", 0.3333, 0.3333, 0.5002], ["Si", 0.5, 0.6667, 0.5002], ["Si", 0.5, 0.1667, 0.5002], ["Si", 0.6667, 0.5, 0.5002], ["Si", 0.8333, 0.8333, 0.5002], ["Si", 0.6667, 1.0, 0.5002], ["Si", 0.8333, 0.3333, 0.5002], ["Si", 0.0, 0.6667, 0.5002], ["Si", 0.0, 0.1667, 0.5002], ["C", 0.1667, 0.6667, 0.4861], ["C", 0.3333, 0.0, 0.4861], ["C", 0.1667, 0.1667, 0.4861], ["C", 0.3333, 0.5, 0.4861], ["C", 0.5, 0.8333, 0.4861], ["C", 0.5, 0.3333, 0.4861], ["C", 0.6667, 0.6667, 0.4861], ["C", 0.8333, 0.0, 0.4861], ["C", 0.6667, 0.1667, 0.4861], ["C", 0.8333, 0.5, 0.4861], ["C", 0.0, 0.8333, 0.4861], ["C", 0.0, 0.3333, 0.4861], ["Si", 0.1667, 0.6667, 0.4439], ["Si", 0.3333, 0.0, 0.4439], ["Si", 0.1667, 0.1667, 0.4439], ["Si", 0.3333, 0.5, 0.4439], ["Si", 0.5, 0.8333, 0.4439], ["Si", 0.5, 0.3333, 0.4439], ["Si", 0.6667, 0.6667, 0.4439], ["Si", 0.8333, 0.0, 0.4439], ["Si", 0.6667, 0.1667, 0.4439], ["Si", 0.8333, 0.5, 0.4439], ["Si", 0.0, 0.8333, 0.4439], ["Si", 0.0, 0.3333, 0.4439], ["C", 1.0, 0.5, 0.4299], ["C", 0.1667, 0.8333, 0.4299], ["C", 0.0, 0.0, 0.4299], ["C", 0.1667, 0.3333, 0.4299], ["C", 0.3333, 0.6667, 0.4299], ["C", 0.3333, 0.1667, 0.4299], ["C", 0.5, 0.5, 0.4299], ["C", 0.6667, 0.8333, 0.4299], ["C", 0.5, 1.0, 0.4299], ["C", 0.6667, 0.3333, 0.4299], ["C", 0.8333, 0.6667, 0.4299], ["C", 0.8333, 0.1667, 0.4299], ["Si", 1.0, 0.5, 0.3876], ["Si", 0.1667, 0.8333, 0.3876], ["Si", 0.0, 0.0, 0.3876], ["Si", 0.1667, 0.3333, 0.3876], ["Si", 0.3333, 0.6667, 0.3876], ["Si", 0.3333, 0.1667, 0.3876], ["Si", 0.5, 0.5, 0.3876], ["Si", 0.6667, 0.8333, 0.3876], ["Si", 0.5, 1.0, 0.3876], ["Si", 0.6667, 0.3333, 0.3876], ["Si", 0.8333, 0.6667, 0.3876], ["Si", 0.8333, 0.1667, 0.3876], ["C", 0.1667, 0.6667, 0.3735], ["C", 0.3333, 0.0, 0.3735], ["C", 0.1667, 0.1667, 0.3735], ["C", 0.3333, 0.5, 0.3735], ["C", 0.5, 0.8333, 0.3735], ["C", 0.5, 0.3333, 0.3735], ["C", 0.6667, 0.6667, 0.3735], ["C", 0.8333, 0.0, 0.3735], ["C", 0.6667, 0.1667, 0.3735], ["C", 0.8333, 0.5, 0.3735], ["C", 0.0, 0.8333, 0.3735], ["C", 0.0, 0.3333, 0.3735], ["H", 0.1667, 0.6667, 0.3495], ["H", 0.3333, 0.0, 0.3495], ["H", 0.1667, 0.1667, 0.3495], ["H", 0.3333, 0.5, 0.3495], ["H", 0.5, 0.8333, 0.3495], ["H", 0.5, 0.3333, 0.3495], ["H", 0.6667, 0.6667, 0.3495], ["H", 0.8333, 0.0, 0.3495], ["H", 0.6667, 0.1667, 0.3495], ["H", 0.8333, 0.5, 0.3495], ["H", 0.0, 0.8333, 0.3495], ["H", 0.0, 0.3333, 0.3495], ["Si", 0.9959, 0.4979, 0.9989], ["Si", 0.1652, 0.8315, 0.001], ["Si", 0.9973, 0.9985, 0.0026], ["Si", 0.1636, 0.3314, 0.0], ["Si", 0.3319, 0.665, 0.9992], ["Si", 0.3315, 0.1674, 0.9987], ["Si", 0.5002, 0.5013, 0.9999], ["Si", 0.6645, 0.833, 0.0001], ["Si", 0.4952, 0.0013, 1.0], ["Si", 0.6639, 0.3317, 0.9989], ["Si", 0.8329, 0.672, 0.0002], ["Si", 0.8332, 0.1657, 0.0008], ["C", 0.1643, 0.6639, 0.0137], ["C", 0.3302, 0.0005, 0.0142], ["C", 0.1648, 0.1662, 0.0138], ["C", 0.3317, 0.4986, 0.0137], ["C", 0.4977, 0.8344, 0.0134], ["C", 0.4992, 0.3332, 0.0131], ["C", 0.6655, 0.6676, 0.0146], ["C", 0.8311, 0.9989, 0.0144], ["C", 0.6649, 0.1662, 0.0135], ["C", 0.83, 0.5004, 0.0126], ["C", 0.0008, 0.8341, 0.0152], ["C", 0.9985, 0.3337, 0.0142], ["Si", 0.1662, 0.6656, 0.056], ["Si", 0.3326, 0.0001, 0.0562], ["Si", 0.1667, 0.1667, 0.0563], ["Si", 0.3329, 0.4999, 0.056], ["Si", 0.4993, 0.8333, 0.0559], ["Si", 0.5001, 0.3332, 0.0558], ["Si", 0.6665, 0.6666, 0.0563], ["Si", 0.8326, 0.9996, 0.0566], ["Si", 0.666, 0.1665, 0.056], ["Si", 0.8324, 0.4998, 0.0556], ["Si", 0.0004, 0.8333, 0.0569], ["Si", 0.0, 0.3339, 0.0562], ["C", 0.1667, 0.5, 0.0703], ["C", 0.3333, 0.8333, 0.0703], ["C", 0.1667, 1.0, 0.0703], ["C", 0.3333, 0.3333, 0.0703], ["C", 0.5, 0.6667, 0.0703], ["C", 0.5, 0.1667, 0.0703], ["C", 0.6667, 0.5, 0.0703], ["C", 0.8333, 0.8333, 0.0703], ["C", 0.6667, 1.0, 0.0703], ["C", 0.8333, 0.3333, 0.0703], ["C", 0.0, 0.6667, 0.0703], ["C", 0.0, 0.1667, 0.0703], ["Si", 0.1667, 0.5, 0.1126], ["Si", 0.3333, 0.8333, 0.1126], ["Si", 0.1667, 1.0, 0.1126], ["Si", 0.3333, 0.3333, 0.1126], ["Si", 0.5, 0.6667, 0.1126], ["Si", 0.5, 0.1667, 0.1126], ["Si", 0.6667, 0.5, 0.1126], ["Si", 0.8333, 0.8333, 0.1126], ["Si", 0.6667, 1.0, 0.1126], ["Si", 0.8333, 0.3333, 0.1126], ["Si", 0.0, 0.6667, 0.1126], ["Si", 0.0, 0.1667, 0.1126], ["C", 0.1667, 0.6667, 0.1267], ["C", 0.3333, 0.0, 0.1267], ["C", 0.1667, 0.1667, 0.1267], ["C", 0.3333, 0.5, 0.1267], ["C", 0.5, 0.8333, 0.1267], ["C", 0.5, 0.3333, 0.1267], ["C", 0.6667, 0.6667, 0.1267], ["C", 0.8333, 0.0, 0.1267], ["C", 0.6667, 0.1667, 0.1267], ["C", 0.8333, 0.5, 0.1267], ["C", 0.0, 0.8333, 0.1267], ["C", 0.0, 0.3333, 0.1267], ["Si", 0.1667, 0.6667, 0.1689], ["Si", 0.3333, 0.0, 0.1689], ["Si", 0.1667, 0.1667, 0.1689], ["Si", 0.3333, 0.5, 0.1689], ["Si", 0.5, 0.8333, 0.1689], ["Si", 0.5, 0.3333, 0.1689], ["Si", 0.6667, 0.6667, 0.1689], ["Si", 0.8333, 0.0, 0.1689], ["Si", 0.6667, 0.1667, 0.1689], ["Si", 0.8333, 0.5, 0.1689], ["Si", 0.0, 0.8333, 0.1689], ["Si", 0.0, 0.3333, 0.1689], ["C", 1.0, 0.5, 0.1829], ["C", 0.1667, 0.8333, 0.1829], ["C", 0.0, 0.0, 0.1829], ["C", 0.1667, 0.3333, 0.1829], ["C", 0.3333, 0.6667, 0.1829], ["C", 0.3333, 0.1667, 0.1829], ["C", 0.5, 0.5, 0.1829], ["C", 0.6667, 0.8333, 0.1829], ["C", 0.5, 1.0, 0.1829], ["C", 0.6667, 0.3333, 0.1829], ["C", 0.8333, 0.6667, 0.1829], ["C", 0.8333, 0.1667, 0.1829], ["Si", 1.0, 0.5, 0.2252], ["Si", 0.1667, 0.8333, 0.2252], ["Si", 0.0, 0.0, 0.2252], ["Si", 0.1667, 0.3333, 0.2252], ["Si", 0.3333, 0.6667, 0.2252], ["Si", 0.3333, 0.1667, 0.2252], ["Si", 0.5, 0.5, 0.2252], ["Si", 0.6667, 0.8333, 0.2252], ["Si", 0.5, 1.0, 0.2252], ["Si", 0.6667, 0.3333, 0.2252], ["Si", 0.8333, 0.6667, 0.2252], ["Si", 0.8333, 0.1667, 0.2252], ["C", 0.1667, 0.6667, 0.2393], ["C", 0.3333, 0.0, 0.2393], ["C", 0.1667, 0.1667, 0.2393], ["C", 0.3333, 0.5, 0.2393], ["C", 0.5, 0.8333, 0.2393], ["C", 0.5, 0.3333, 0.2393], ["C", 0.6667, 0.6667, 0.2393], ["C", 0.8333, 0.0, 0.2393], ["C", 0.6667, 0.1667, 0.2393], ["C", 0.8333, 0.5, 0.2393], ["C", 0.0, 0.8333, 0.2393], ["C", 0.0, 0.3333, 0.2393], ["H", 0.1667, 0.6667, 0.2632], ["H", 0.3333, 0.0, 0.2632], ["H", 0.1667, 0.1667, 0.2632], ["H", 0.3333, 0.5, 0.2632], ["H", 0.5, 0.8333, 0.2632], ["H", 0.5, 0.3333, 0.2632], ["H", 0.6667, 0.6667, 0.2632], ["H", 0.8333, 0.0, 0.2632], ["H", 0.6667, 0.1667, 0.2632], ["H", 0.8333, 0.5, 0.2632], ["H", 0.0, 0.8333, 0.2632], ["H", 0.0, 0.3333, 0.2632], ["O", 0.3328, 0.4877, 0.9128], ["O", 0.4326, 0.6049, 0.7967], ["O", 0.5765, 0.8528, 0.8076], ["Hf", 0.1548, 0.382, 0.7572], ["B", 0.1373, 0.8619, 0.844], ["Hf", 0.1694, 0.0909, 0.9317], ["N", 0.5596, 0.4711, 0.7908], ["N", 0.1483, 0.1908, 0.7331], ["B", 0.8034, 0.4805, 0.7657], ["O", 0.1787, 0.8564, 0.6488], ["N", 0.0351, 0.7097, 0.8423], ["O", 0.3028, 0.0185, 0.9111], ["B", 0.288, 0.2518, 0.7213], ["B", 0.3225, 0.384, 0.8926], ["N", 0.2944, 0.9011, 0.8507], ["N", 0.3332, 0.6658, 0.96], ["N", 0.4227, 0.2646, 0.7318], ["B", 0.8742, 0.2341, 0.7843], ["Hf", 0.6593, 0.4942, 0.8834], ["N", 0.3317, 0.1707, 0.9604], ["O", 0.1457, 0.5473, 0.7759], ["O", 0.5052, 0.8465, 0.913], ["O", 0.2559, 0.9328, 0.7114], ["N", 0.8577, 0.7063, 0.9624], ["B", 0.3417, 0.3327, 0.6603], ["O", 0.2149, 0.3374, 0.6493], ["O", 0.8124, 0.4905, 0.9088], ["B", 0.0263, 0.6169, 0.7287], ["B", 0.6028, 0.9824, 0.9009], ["B", 0.431, 0.4804, 0.7911], ["O", 0.483, 0.4699, 0.6488], ["O", 0.9947, 0.9745, 0.6493], ["O", 0.8908, 0.5041, 0.7399], ["Hf", 0.4978, 0.1831, 0.9307], ["N", 0.9872, 0.4911, 0.9598], ["O", 0.839, 0.1683, 0.9645], ["B", 0.9323, 0.8486, 0.6648], ["B", 0.5716, 0.0235, 0.7235], ["B", 0.5755, 0.2653, 0.8513], ["N", 0.9955, 0.3448, 0.9058], ["O", 0.6599, 0.3157, 0.9611], ["O", 0.8497, 0.2232, 0.8609], ["B", 0.6992, 0.5966, 0.7915], ["Hf", 0.9742, 0.6462, 0.9329], ["B", 0.5651, 0.712, 0.8119], ["N", 0.1286, 0.7324, 0.7476], ["N", 0.6402, 0.1188, 0.9142], ["N", 0.3427, 0.1908, 0.653], ["O", 0.6438, 0.6422, 0.9054], ["Hf", 0.9009, 0.5099, 0.8245], ["N", 0.6332, 0.4704, 0.7022], ["N", 0.6179, 0.7812, 0.6526], ["O", 0.5739, 0.6631, 0.8415], ["Hf", 0.4598, 0.2573, 0.7797], ["Hf", 0.5304, 0.6705, 0.9364], ["O", 0.7008, 0.7298, 0.795], ["O", 0.4557, 0.6341, 0.6909], ["B", 0.7089, 0.1224, 0.8613], ["O", 0.822, 0.1838, 0.6489], ["N", 0.5291, 0.2761, 0.8856], ["O", 0.3454, 0.6295, 0.8567], ["O", 0.0488, 0.6088, 0.6991], ["Hf", 0.3072, 0.1099, 0.8671], ["Hf", 0.1925, 0.6768, 0.8658], ["O", 0.6775, 0.3451, 0.7615], ["B", 0.1836, 0.8821, 0.7372], ["Hf", 0.696, 0.3308, 0.7161], ["Hf", 0.3394, 0.0123, 0.6717], ["B", 0.8529, 0.8575, 0.7223], ["O", 0.152, 0.9751, 0.7536], ["O", 0.4462, 0.2283, 0.8329], ["O", 0.6543, 0.983, 0.8723], ["O", 0.7082, 0.7694, 0.7283], ["O", 0.7039, 0.4155, 0.8445], ["O", 0.5574, 0.1118, 0.7051], ["Hf", 0.1593, 0.4753, 0.9354], ["Hf", 0.6795, 0.6699, 0.6848], ["O", 0.4193, 0.454, 0.868], ["Hf", 0.7197, 0.9125, 0.7703], ["O", 0.1649, 0.821, 0.9638], ["O", 0.8154, 0.0932, 0.7929], ["O", 0.9994, 0.8655, 0.9225], ["O", 0.156, 0.3257, 0.9632], ["B", 0.9749, 0.4954, 0.6793], ["N", 0.3525, 0.3684, 0.6957], ["N", 0.8275, 0.5849, 0.7875], ["O", 0.9911, 0.985, 0.9645], ["O", 0.662, 0.827, 0.9637], ["O", 0.6071, 0.1462, 0.8462], ["O", 0.6883, 0.3144, 0.6483], ["O", 0.2823, 0.7894, 0.7926], ["O", 0.5079, 0.5154, 0.9637], ["B", 0.488, 0.3797, 0.7097], ["O", 0.8449, 0.7071, 0.6496], ["O", 0.8717, 0.3395, 0.8007], ["N", 0.5974, 0.9502, 0.7427], ["O", 0.4738, 0.0043, 0.9631], ["O", 0.3459, 0.6724, 0.6485], ["B", 0.1875, 0.6914, 0.7728], ["O", 0.4723, 0.0843, 0.7863], ["Hf", 0.329, 0.8301, 0.937], ["B", 0.7863, 0.279, 0.6609], ["B", 0.3426, 0.5015, 0.7017], ["Hf", 0.4421, 0.9384, 0.8155], ["O", 0.0266, 0.4638, 0.8564], ["B", 0.4715, 0.7039, 0.6624], ["Hf", 0.8219, 0.2871, 0.9341], ["O", 0.9264, 0.9607, 0.7449], ["O", 0.1176, 0.9797, 0.8463], ["O", 0.9456, 0.2679, 0.7572], ["O", 0.016, 0.5201, 0.6498], ["O", 0.4896, 0.9973, 0.6484], ["O", 0.2474, 0.4984, 0.721], ["B", 0.4441, 0.5867, 0.8558], ["B", 0.0834, 0.0482, 0.7439], ["N", 0.8998, 0.8269, 0.6953], ["B", 0.9602, 0.3419, 0.8751], ["B", 0.9338, 0.8468, 0.9502], ["N", 0.1637, 0.6752, 0.9103], ["N", 0.2401, 0.2313, 0.896], ["O", 0.3037, 0.3519, 0.7834], ["N", 0.8561, 0.3587, 0.6879]]}, "definitions": "The barrier for holes is the channel's valence edge less the insulator's, and that for electrons is the insulator's conduction edge less the channel's. By our own rule, the glass's valence edge passes over one filled level for every 20 anions, which in oxides usually puts it 0.2 to 0.7 eV under the highest, and with nitrogen can put it further. Its conduction edge passes over up to as many empty levels that are spread over fewer than ten atoms.", "run_times": ["r²SCAN and HSE06 on the channel's crystal (8 atoms): 8 s on 16 vCPUs (Intel Xeon).", "melt, quench and vibrations of the glass with PET-MAD, 6 runs (124 atoms): 1,481 to 2,968 s each on 4 vCPUs (AMD EPYC, Intel Xeon).", "r²SCAN relaxation of the glass in the DFT code, 6 runs (124 atoms): 357 to 1,011 s each on 16 vCPUs (Intel Xeon).", "levels of the glass in the DFT code, once with HSE06 and twice with dielectric-dependent PBE0, 6 runs (124 atoms): 617 to 1,499 s each on 16 vCPUs (Intel Xeon).", "melt and quench of the insulator on the channel with PET-MAD, 10 runs (290 atoms): 651 to 3,764 s each on 16 vCPUs (AMD EPYC, Intel Xeon).", "r²SCAN relaxation of the stack in the DFT code, 10 runs (386 atoms): 271 to 754 s each on 16 vCPUs (Intel Xeon)."]}